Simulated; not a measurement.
{"step": "Ru(C2H5)Cp(CO)2* + H* → Ru(C2H5)(CO)2* + CpH*", "covered_by": "H*, 12 in the cell, or 7.5 a nm²", "abbreviations": {"CpH": "cyclopentadiene, C5H6", "Cp": "cyclopentadienyl, C5H5"}, "face": "Ru(0001)", "about": "Part of a network of reactions for the thermal atomic layer deposition of Ru on itself. The slab was cut from the crystal at rev-vdW-DF2's lattice (a = 2.711, c = 4.276 Å), and is 6.4 Å thick, with its lowest 50% of atoms held. In rev-vdW-DF2's tests of this slab with Cl, CO and an adatom, a finer k-mesh than the energies' moved an energy of adsorption by up to 0.01 eV (0.5%), a wider cell (where the site was the same) by 0.01 eV (0.6%), and more held layers by 0.07 eV (3.3%), where the percentages are of those energies' mean size.", "method": "Plane-wave PAW DFT in our DFT code. rev-vdW-DF2 made the structures and vibrations, from starts that learned potentials proposed, and r²SCAN+rVV10, optB88-vdW and RPBE are single points on those structures. optB88-vdW is close kin to rev-vdW-DF2, so their agreement shows little. RPBE has no dispersion, so it binds large fragments too weakly, to the slab and to each other. A star marks what is adsorbed. Energies are electronic, with no zero-point energy unless they say so. PET-MAD ran with D3 dispersion. The slab is Ru100, with its lowest 50 atoms held, in a cell of 1.59 nm² by 27.5 Å, with a dipole correction. Its k-mesh is 2×2 shifted for structures and 3×3 shifted for energies, which are extrapolated from a Gaussian smearing of 0.2 eV. Each energy had a search for lower electronic states. rev-vdW-DF2's also tested for a magnet, and the other methods have spin only where it found one. In a bond or a structure the slab's atoms are marked (s) and the layer's (l), and z is from the slab's highest atom under the layer alone. Atoms count as bonded within 1.22 times the sum of their covalent radii plus 0.1 Å, and hollows of different stacking aren't told apart. Wavenumbers are with the slab held still, so by the reduced mass the stretch of a bond to one of its atoms is too low, by up to about half where that atom is much the lighter. The layer is held still too, so the stretch of a heavy atom's bond to one of its light atoms can be several times too low. The layer's copies are spectators, and whatever the equation names is added to them. Every structure has that same count, which stay whole on the slab but are arranged anew, and its energy is taken against the layer alone, as its own search arranged it, which needn't be the lowest way. What is added can squeeze the spectators into the rest of a small cell, which can cost more than on a wide face at this coverage. Only a metal atom that is added, bare or in a complex, may bond to spectators, and not if one of its ligands is their like. Any other bond to one counts as another species, and so as another step. Whether such a layer would form, or last at a process's temperature, isn't tested here. Each reactant and product is at its lowest found, in a cell of its own with the whole layer. But Ru(C2H5)Cp(CO)2* was sought by landing the free molecule, so a lower form may lie behind a barrier. A path may pass through such a form, and the values still count from the given one.", "the_layer_alone_in_rev-vdW-DF2": {"copies_by_their_bonds": {"H to 3 Ru": 12}}, "search": "The learned potential PET-MAD began 64 scans, tried tops in 32 further arrangements of the spectators, and refined the lowest. DFT tried 2 of its lowest paths, and a lower one may exist. Moves between sites, of the spectators too, are taken to be faster than the step.", "known_errors": ["Against 15 barriers of small molecules on Ru, Rh, Ir and NiAl, derived from measurements (three are those of functionals that match molecular beams, one of them RPBE), the mean absolute error was 0.41 eV (46% of the mean size) in rev-vdW-DF2, 0.50 (55%) in r²SCAN+rVV10, 0.35 (39%) in optB88-vdW and 0.16 (18%) in RPBE. On average rev-vdW-DF2 put the 7 from the gas 0.56 eV (77%) too low, the 5 splittings on the surface 0.29 eV (31%) too low and the 3 recombinations 0.28 eV (22%) too high. In rev-vdW-DF2, 29 differences between them of over 0.2 eV (0.87 on average) were 58% off, and 86% had the right sign. So rev-vdW-DF2 missed our pass mark (0.2 eV and 25%, with differences under 50% off and 85% right in sign). RPBE met it. Trends between faces are barely tested. No measured case had a halogen, a precursor or a large ligand, or was on Mo or a silicide.", "In all 26 whole reactions that were checked against tabulated enthalpies (of metal halides, carbonyls and RuO₄), all four methods put the way from the gaseous precursor to the film too far uphill, by a mean 1.6 to 1.9 eV a molecule (47% to 57% of the mean size). Their spread doesn't show this error, and how it's shared among the steps is unknown.", "That check is of clean faces. Among spectators only two values were checked, water's binding among O on Ru and CO's barrier to burning among O on Rh (with 0.44 of a layer, against the measured 0.5), and the mean absolute error was 0.18 eV (20% of the mean size) in rev-vdW-DF2, 0.33 (37%) in r²SCAN+rVV10, 0.18 (21%) in optB88-vdW and 0.27 (30%) in RPBE. These are too few for a pass.", "A lower arrangement may exist. A fragment that is no step's reactant has seldom had such a start.", "Of 161 random states and tops on covered faces, a search twice as long from another seed found one lower by over 0.1 eV for 29 (18%), by 1.12 eV at most, and only a higher one for 25. It found one for 1 of the 2 that had none.", "In 14 random cases with no spin in the narrower cells, VASP's r²SCAN+rVV10 gave the saddles' heights over their two ends within 0.008 eV of this program's on average (1.0% of their mean size), and 0.04 eV at worst."], "outcome": "The top is a saddle that was converged on DFT's forces, with a negative curvature along its mode. DFT relaxations from its two sides gave the structures before and after it. Those could stop at 0.05 eV/Å, so either may be a shelf and no true minimum. It's the highest point of a path of several stages, not all of which DFT followed. The reactants are still whole on both sides of this saddle, so it only changes how they're bound. ", "top_above_the_reactants_eV": {"covered": {"rev-vdW-DF2": 1.6, "r²SCAN+rVV10": 1.67, "optB88-vdW": 1.6, "RPBE": 1.72, "range": "0.12 eV, 7% of their mean size (0.07 eV without RPBE)"}}, "rates": {"about": "By transition-state theory, at kT/h over the highest in free energy of the top and the two sides, with no tunnelling, diffusion or count of equivalent paths. Where two fragments meet, a constant is per site, and is to be multiplied by both coverages. The adsorbate's atoms vibrate harmonically on a rigid slab, with imaginary modes and those under 50 cm⁻¹ raised to that, which understates the entropy of what is loosely bound. They leave out the layer's own vibrations and the entropy of its arrangements. The products apart have no energy here, so no rise to them is counted.", "°C": [200, 300, 400], "forward": {"rev-vdW-DF2_zero_point_change_to_the_top_eV": -0.13, "rev-vdW-DF2_prefactor_over_the_top_at_300_°C_per_s": "2.4e+13", "log10_rate_constant_per_s": {"rev-vdW-DF2": [-2.4, 0.4, 2.5], "r²SCAN+rVV10": [-3.1, -0.2, 1.9], "optB88-vdW": [-2.4, 0.5, 2.5], "RPBE": [-3.6, -0.6, 1.6], "range": [1.2, 1.1, 0.9], "range_without_RPBE": [0.7, 0.7, 0.6]}}}, "in_rev-vdW-DF2": {"apart": {"Ru(C2H5)Cp(CO)2*": "Ru to 3 Ru; C to 3 Ru (×2); O to 1 Ru (×2)", "H*": "H to 3 Ru"}, "along_the_path": {"before": {"eV_against_the_top_on_the_structures_mesh": -1.54, "parting_Ru1–C15_Å": 2.23, "forming_C17–H23_Å": 3.11, "bonded": "Ru to 3 Ru; C to 3 Ru (×2); O to 1 Ru (×2); H to 3 Ru"}, "top": {"eV_against_the_top_on_the_structures_mesh": 0.0, "parting_Ru1–C15_Å": 2.26, "forming_C17–H23_Å": 2.21, "bonded": "Ru to 4 Ru; C to 1 Ru (×2); C to 3 Ru (×2); O to 1 Ru (×2); H to 3 Ru"}, "after": {"eV_against_the_top_on_the_structures_mesh": -0.15, "parting_Ru1–C15_Å": 2.26, "forming_C17–H23_Å": 2.23, "bonded": "Ru to 4 Ru; C to 1 Ru (×5); C to 3 Ru (×2); O to 1 Ru (×2); H to 3 Ru"}}, "at_the_top": {"bonds_to_the_slab_Å": {"Ru1–Ru(s)": [2.56, 2.61, 2.87, 3.07], "C9–Ru(s)": [2.48], "C17–Ru(s)": [2.36], "C19–Ru(s)": [2.13, 2.18, 2.25], "O20–Ru(s)": [2.23], "C21–Ru(s)": [2.15, 2.18, 2.21], "O22–Ru(s)": [2.21], "H23–Ru(s)": [1.75, 1.87, 1.88]}, "own_bonds_Å": {"Ru1–C2": 2.12, "C2–C5": 1.52, "C9–C11": 1.44, "C11–C13": 1.39, "Ru1–C15": 2.26, "C13–C15": 1.45, "C9–C17": 1.44, "C15–C17": 1.46, "Ru1–C19": 2.03, "C19–O20": 1.25, "Ru1–C21": 2.01, "C21–O22": 1.25}, "bader_charge_e": -1.25, "bader_charges_e": {"Ru1": 0.58, "C2": -0.13, "C5": 0.01, "C9": -0.12, "C11": -0.03, "C13": -0.04, "C15": -0.2, "C17": -0.11, "C19": 0.4, "O20": -1.06, "C21": 0.4, "O22": -1.05}, "work_function_eV": {"the_layer_alone": 5.31, "with_it": 4.69}, "wavenumbers_cm-1": "94i 60 80 88 89 99 118 124 136 140 156 174 203 209 230 249 269 279 293 317 380 390 415 456 511 540 561 641 658 661 686 742 805 813 857 874 883 911 936 955 977 987 1017 1037 1084 1132 1195 1203 1267 1312 1350 1368 1396 1409 1418 1420 1431 1441 1460 2847 2904 2933 2966 3004 3024 3026 3078 3111 3129", "to_the_nearest_spectators_Å": ["C9–H(l) 2.26", "H12–H(l) 3.05", "H18–H(l) 3.08"]}}, "notes": ["Some of the clean face's values are from a cell of another width.", "The clean face's top is no saddle."], "run_times": ["a search for a fragment's layers with the learned potential PET-MAD (138 atoms): 2,236 s on 16 vCPUs (AMD EPYC).", "anneals by molecular dynamics, and relaxations with a learned potential, and not DFT (112 atoms): 96 s on one shared H100.", "relaxations with a learned potential, and not DFT (112 atoms): 1 s on one shared H100.", "rev-vdW-DF2 relaxation of a slab in our DFT code, 4 runs (112 atoms): 59 to 76 s each on 16 vCPUs (AMD EPYC).", "rev-vdW-DF2 single point on a slab in our DFT code, with a search for lower electronic states, 4 runs (112 to 135 atoms): 43 to 1,024 s each on 16 vCPUs (AMD EPYC).", "a search for a fragment's poses with the learned potential PET-MAD (122 atoms): 853 s on 16 vCPUs (AMD EPYC).", "a search for a step's saddles with the learned potential PET-MAD, 3 runs (123 to 135 atoms): 4,788 to 11,325 s each on 16 vCPUs (AMD EPYC, Intel Xeon).", "a search for a fragment's poses among spectators with the learned potential PET-MAD (134 atoms): 1,351 s on 16 vCPUs (AMD EPYC).", "rev-vdW-DF2 search for a saddle and its ends in our DFT code, with the learned potential PET-MAD choosing the steps (135 atoms): 10,988 s on 16 vCPUs (AMD EPYC).", "r²SCAN+rVV10 single point on a slab in our DFT code, with a search for lower electronic states, 2 runs (112 to 135 atoms): 320 to 400 s each on 16 vCPUs (AMD EPYC).", "optB88-vdW single point on a slab in our DFT code, with a search for lower electronic states, 2 runs (112 to 135 atoms): 93 to 228 s each on 16 vCPUs (AMD EPYC).", "RPBE single point on a slab in our DFT code, with a search for lower electronic states, 2 runs (112 to 135 atoms): 63 to 233 s each on 16 vCPUs (AMD EPYC, Intel Xeon).", "rev-vdW-DF2 force constants of an adsorbate by finite differences in our DFT code, 4 runs (135 atoms): 1,667 to 5,440 s each on 16 vCPUs (Intel Xeon)."]}